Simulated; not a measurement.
{"formula": "MgHgS2", "space_group": "P3m1", "property": "point defect", "of": {"defect": "Mg vacancy"}, "method": {"name": "HSE06 supercell at one k-point, with the atoms held where r²SCAN left them after a search in PBEsol, and corrected for its size", "program": "VASP 6.6.1, with our DFT code for the band gap and the permittivities, and pydefect 0.10.1 for the correction", "known_error": "This sort of defect wasn't checked systematically, but donors' levels deeper than 0.1 eV were 0.3 eV from measured ones on average, and anion vacancies' 0.5 eV; it binds localised holes less deeply than our study in r²SCAN, by up to 2 eV in the widest gaps."}, "notes": ["Charges from +4 to −2 were calculated, in a supercell of 48 atoms whose images lie 10.6 Å apart. There, at one mean-value k-point, away from Γ, VASP relaxed 39 defect structures with PBEsol, and then, with r²SCAN, the best at each charge that the defect held. A relaxation stops, often at its first step in the second functional, once it is predicted to gain under 4 meV more in the first or 8 meV in the second, and that gain is counted. One that runs out of steps may have up to 50 meV left. The size correction (after Kumagai and Oba) uses a static permittivity of 10.0 to 12.1 by axis.", "At a charge of 0 or above, the vacancy's holes can bond the anions around it in many ways. So further starting structures brought those anions together, or moved one towards the empty site. The most promising new structures, if any, were also relaxed in r²SCAN, and count where it finds them clearly lower. A still lower one isn't ruled out.", "Only the nearest neighbours are listed, so longer bonds may be left out."], "caution": "The crystal's structure or ground state is in some doubt; see the notes after the results.", "values": {"host_band_gap_eV": 1.73, "stable_charges": [2, -2], "further_charges_may_be_stable": true, "transition_levels": [{"charges": "+2/-2", "above_valence_band_eV": 0.88, "below_conduction_band_eV": 0.85}]}, "structure": {"cell": {"a": 4.108, "c": 6.66}, "sites": [["Mg", "1a", 0, 0, 0], ["Hg", "1b", "1/3", "2/3", 0.4892], ["S", "1a", 0, 0, 0.6309], ["S", "1b", "1/3", "2/3", 0.105]], "relaxed_in": "r²SCAN", "starting_structure": "a calculated one from the Open Quantum Materials Database"}, "ground_state": {"method": "r²SCAN", "program": "our DFT code", "energy_above_hull_meV_per_atom": 40, "magnetic_order": "none"}, "notes_on_the_results": {"notes": ["VASP then ran HSE06 on seven of the defect's structures and on the perfect cell, with the atoms held. Those are the states that were stable in r²SCAN or might become so, and the hybrid hasn't tested any other charge. The valence-band top is the perfect cell's highest level, moved by r²SCAN's step from its k-point to the true top, and the gap of 1.7 eV is HSE06's by our DFT code. These values leave out spin–orbit coupling, which narrows the ground state's gap by 0.03 eV.", "As the Fermi level rises through the gap, the defect's charge goes from +2 to −2. (+2/−2) lies 0.88 eV above the valence-band top and 0.85 eV below the conduction-band bottom. It takes more than one electron at once (negative U), and there the charge +1 lies 0.49 eV higher, 0 lies 0.07 eV higher and −1 lies 0.45 eV higher.", "Counting from the valence-band top, the study from r²SCAN's energies, in the same gap, has (+2/−1) at 0.76 eV; (−1/−2) at 0.81 eV. That study's energy at a charge of −1 isn't plain r²SCAN's, whose self-interaction tends to spread a carrier. The trapped hole's energy is taken from its orbital, as calculated in the same structure without that carrier.", "At a charge of −2, its 4 nearest S (at first 2.47 Å away) move by up to 0.1 Å outwards and 0.2 Å inwards. At a charge of +2, one S atom nearby moves 2.3 Å, into the empty site, and then has 2 S at 2.11 Å.", "With self-interaction taken out, the study in r²SCAN traps a hole 0.81 eV from the valence-band top, at a charge of −1. Methods can differ by half an eV or more on such a carrier, even on one structure.", "The remaining notes are on the crystal's structure and ground state.", "Another structure of this formula, one from Alexandria in space group Pna2_1, lies 5 meV per atom below the crystal.", "Without spin–orbit coupling, a narrow gap in r²SCAN of a compound of Sb, Te, Hg or Tl can be too wide as well as too narrow."]}, "run_times": {"this_property": ["Our DFT code, r²SCAN single point (4 atoms, 144 k-points): 5 s on 4 vCPUs (Intel Xeon).", "Our DFT code, HSE06 single point (4 atoms, 196 k-points): 22 s on 16 vCPUs (Intel Xeon).", "Our DFT code, r²SCAN single point with band energies (4 atoms, 240 k-points, bands at 4 k-points): 5 s on 4 vCPUs (Intel Xeon).", "Our DFT code, r²SCAN DFPT Γ-point phonons, permittivity and Born charges with their ground state (4 atoms, 288 k-points, 1,125-point k-mesh for the density and further k-points of its own for the field's response): 25 s on 16 vCPUs (AMD EPYC).", "pydefect, finite-size charge corrections, 53 runs: 2 to 3 s each on 4 vCPUs, summing to 2.0 min.", "Its runs, timed or not, include those on the perfect crystal, and the semilocal search for the defect's structures."]}}